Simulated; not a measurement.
{"material": "amorphous TiO₂", "defect": "interstitial N", "method": "These results are calculated by density functional theory, in the hybrid HSE06 unless a key names another functional. The film is modelled by 6 periodic cells, with no surface, which were chosen from 8 for a low energy and a wide gap. First the learned potential PET-MAD-S 1.6 quenched them from the melt at about 50 K/ps, with springs to keep hot anions from pairing. r²SCAN then aged each by keeping whichever of over 100 local disturbances lowered it, and r²SCAN+rVV10 relaxed it to zero stress. Plain r²SCAN then relaxed its atoms once more. Each site is a random hollow of a cell. The film only relaxes about the defect, and isn't melted or annealed with it, so an impurity that was there during growth may be bonded otherwise. The search can move the defect by a bond or more, and to another place at each charge. Our plane-wave PAW DFT code relaxed each charge at fixed volume and spin, first in r²SCAN (500 eV) from distorted starts and from the neighbouring charges' structures, and then in HSE06 (450 eV) from the best of those, at Γ. Spin–orbit coupling and zero-point motion are left out. Charged cells have Kumagai and Oba's correction, and vertical levels that of Gake et al., both in our own code, with the film's dielectric constants from perturbation theory in r²SCAN, at Γ in one to three of its cells.", "known_error": "In our tests, mostly on vacancies, H and main-group guests in oxides and nitrides, a site's thermodynamic level in HSE06 moved by 0.05 eV in VASP at the same structures (root mean square), by 0.2 in a cell four times as large, and by 0.2 with 60% more starts, which moved a mean of six sites by 0.1. Most hardly moved, and a few by 1 eV or more. Those starts moved HSE06's vertical levels by 0.4 eV, and formation energies in both HSE06 and r²SCAN by 0.2, apart from two sites in Si₃N₄. Where we compared them, HSE06's gaps of such cells lay from about 1.5 eV under measured ones (SiO₂ and AlN) to about 1 over (Nb₂O₅), so whether a level near an edge is in a real film's gap isn't settled.", "check_against_measurements": "In HSE06, eleven vertical levels in amorphous oxides were 0.9 eV from measured absorption, photoemission and detrapping energies (root mean square), which misses our bar of 0.6, though an absorption also has the attraction that these leave out. The error in a change was 1.2 eV, against 2.1 for predicting none. HSE06's thermodynamic levels in two silicate glasses failed against redox potentials in melts: under 80% of pairs were in order, and changes were worse than predicting none. A melt compensates each charge and these cells don't, and the errors follow the defect's charge, by about 1 eV for each unit.", "definitions": "A level is the Fermi level at which two relaxed charges are equal in energy, whatever barrier lies between them. A vertical level keeps the atoms of its first charge, and has no attraction between electron and hole. Each method's edges are its own highest filled and lowest empty levels of the same cell with nothing added. They can be tail states, and they and the film's own traps can lie on the miscoordinated atoms that a fast quench leaves. U is the level at which a charge gains an electron less that at which it loses one. It is given only at sites where every carrier is on or beside the defect, so its mean needn't be the difference of the mean levels. A carrier counts as spread if under about half of it lies in a sphere of 15 atoms' volume. So small a cell can't hold a shallow, hydrogen-like state. A state with no unpaired electron is spin-restricted. Each method has its own state of each charge, which is the lowest that it found, except that one with a spread carrier has to be 0.7 eV lower to count, and one with a carrier trapped elsewhere 0.5 eV. Charges that weren't tried can be lower, as the film itself can trap further carriers. A bond is any contact within 0.45 Å of the covalent radii's sum that no third atom bridges at over 80°. Formation energies have the Fermi level at the method's own valence edge, and exchange atoms with N₂ molecules. They leave out what the glass itself gained, where undoing the defect shows a gain. An atom's spin or share is that in its Voronoi cell.", "charges_tried": ["+1", "0", "−1", "−2", "−3"], "site": "6 of 6", "place_angstrom": [9.79, 10.77, 3.39], "the_host_cells_atoms_by_number_of_bonds_in_r2scan": {"O": {"2": 15, "3": 45, "4": 12}, "Ti": {"5": 8, "6": 23, "7": 5}}, "structure_before_relaxing_made_from_the_r2scan_host": {"lattice_angstrom": [[10.582, -0.169, -0.152], [-0.168, 10.951, 0.12], [-0.153, 0.122, 10.548]], "positions_angstrom": {"O1": [-0.01, 3.15, 8.22], "O2": [9.37, 5.27, 8.88], "O3": [4.66, -0.02, 1.69], "O4": [3.52, 3.83, 6.7], "O5": [1.16, 2.45, 2.52], "O6": [7.96, 3.39, 7.78], "O7": [9.93, 7.89, 6.51], "O8": [0.43, 7.26, 8.75], "O9": [1.83, 9.92, 9.15], "O10": [1.32, 9.81, 6.56], "O11": [4.61, 10.17, 10.16], "O12": [5.74, 5.97, 4.16], "O13": [5.62, 3.78, 8.56], "O14": [8.03, 3.57, 0.27], "O15": [0.67, 0.61, 4.63], "O16": [9.16, 1.46, 3.09], "O17": [7.42, 1.65, 5.21], "O18": [1.47, 5.74, 0.22], "O19": [4.72, 2.76, 0.78], "O20": [10.18, -0.33, 0.87], "O21": [1.76, 2.77, 5.14], "O22": [5.36, 8.09, 8.54], "O23": [0.26, 4.29, 3.61], "O24": [9.64, 9.71, 8.53], "O25": [5.68, 10.99, 4.35], "O26": [4.63, 3.5, 3.89], "O27": [6.1, 4.71, 1.46], "O28": [6.47, 1.17, 0.17], "O29": [2.71, 4.11, 1.88], "O30": [10.23, 8.82, 3.35], "O31": [8.55, 1.42, 9.38], "O32": [7.33, 10.29, 2.22], "O33": [3.77, 10.02, 7.43], "O34": [6.11, 7.77, 0.71], "O35": [7.59, 6.44, 2.45], "O36": [2.42, 8.8, 2.45], "O37": [0.41, 1.0, 9.59], "O38": [1.6, 11.02, 2.26], "O39": [7.51, 7.66, 5.13], "O40": [1.88, 4.78, 8.23], "O41": [8.64, 7.13, 0.03], "O42": [3.81, 5.35, 9.89], "O43": [2.73, 7.62, 7.74], "O44": [9.64, 6.5, 4.27], "O45": [8.19, 5.31, 6.35], "O46": [0.36, 5.3, 6.32], "O47": [4.0, 1.53, 8.75], "O48": [7.36, 9.68, 10.12], "O49": [9.75, 5.23, 1.09], "O50": [1.84, 1.57, 7.21], "O51": [6.51, 9.68, 6.74], "O52": [2.88, 5.04, 4.55], "O53": [3.11, 10.13, 4.9], "O54": [6.7, 5.86, 9.69], "O55": [5.56, 5.92, 6.8], "O56": [6.58, 1.99, 2.82], "O57": [8.51, 10.13, 4.84], "O58": [3.34, 1.38, 3.77], "O59": [4.65, 8.32, 5.73], "O60": [1.79, 7.45, 5.09], "O61": [7.66, 7.31, 7.89], "O62": [5.93, 3.48, 5.94], "O63": [0.57, 8.12, 0.8], "O64": [5.29, 8.68, 2.81], "O65": [2.96, 7.82, 10.3], "O66": [0.15, 3.09, 0.41], "O67": [2.66, 1.29, 0.13], "O68": [7.97, 4.11, 4.16], "O69": [9.87, 2.75, 5.64], "O70": [4.68, 1.25, 6.09], "O71": [1.31, 6.26, 2.64], "O72": [4.0, 6.35, 1.9], "Ti73": [6.78, 5.05, 8.0], "Ti74": [7.83, 5.43, 0.76], "Ti75": [2.17, 0.76, 5.47], "Ti76": [6.95, 7.91, 9.56], "Ti77": [10.16, 6.58, 10.28], "Ti78": [2.37, 7.3, 1.41], "Ti79": [5.65, 1.98, 4.56], "Ti80": [6.58, 2.72, 1.18], "Ti81": [0.74, 4.36, 1.75], "Ti82": [4.63, 4.91, 5.28], "Ti83": [11.09, 9.3, 1.92], "Ti84": [7.84, 5.87, 4.22], "Ti85": [0.95, 1.36, 0.87], "Ti86": [4.27, 4.63, 0.94], "Ti87": [-0.04, 2.32, 4.13], "Ti88": [3.79, 9.01, 8.99], "Ti89": [0.86, 6.01, 4.39], "Ti90": [5.02, 10.27, 5.98], "Ti91": [7.78, 0.33, 3.63], "Ti92": [4.69, 2.73, 7.41], "Ti93": [8.13, 3.26, 5.85], "Ti94": [9.2, 3.14, 9.23], "Ti95": [3.24, 10.59, 3.04], "Ti96": [9.7, 6.07, 7.18], "Ti97": [6.29, 7.83, 6.63], "Ti98": [2.78, 3.29, 3.62], "Ti99": [9.21, 8.47, 4.88], "Ti100": [4.68, 1.02, -0.04], "Ti101": [2.35, 6.23, 9.11], "Ti102": [1.21, 3.59, 6.98], "Ti103": [0.48, 9.05, 8.02], "Ti104": [9.09, -0.21, 9.76], "Ti105": [2.06, 0.79, 8.9], "Ti106": [2.75, 8.54, 6.1], "Ti107": [5.65, 6.99, 2.47], "Ti108": [5.99, 9.63, 1.24], "N109": [9.79, 10.77, 3.39]}}, "gap_in_hse06_ev": 4.19, "gap_in_r2scan_ev": 2.93, "levels": [{"charges": "+1/0", "above_valence_edge_in_hse06_ev": 2.19, "below_conduction_edge_in_hse06_ev": 2.0, "above_valence_edge_in_r2scan_ev": 1.44}, {"charges": "0/−1", "above_valence_edge_in_hse06_ev": 3.26, "below_conduction_edge_in_hse06_ev": 0.92, "above_valence_edge_in_r2scan_ev": 2.23}, {"charges": "−1/−2", "above_valence_edge_in_hse06_ev": 3.25, "below_conduction_edge_in_hse06_ev": 0.94, "above_valence_edge_in_r2scan_ev": 2.6, "notes_on_hse06": ["Here neither charge is the lowest anywhere in the gap."]}, {"charges": "−2/−3", "above_valence_edge_in_hse06_ev": 1.95, "below_conduction_edge_in_hse06_ev": 2.24, "above_valence_edge_in_r2scan_ev": 1.16}, {"charges": "0/−2", "above_valence_edge_in_hse06_ev": 3.26, "below_conduction_edge_in_hse06_ev": 0.93, "above_valence_edge_in_r2scan_ev": 2.41}, {"charges": "−1/−3", "above_valence_edge_in_hse06_ev": 2.6, "below_conduction_edge_in_hse06_ev": 1.59, "above_valence_edge_in_r2scan_ev": 1.88}, {"charges": "0/−3", "above_valence_edge_in_hse06_ev": 2.82, "below_conduction_edge_in_hse06_ev": 1.37, "above_valence_edge_in_r2scan_ev": 1.99}], "vertical_levels": [{"from_charge": "+1", "to_charge": "0", "above_valence_edge_in_hse06_ev": 3.35, "below_conduction_edge_in_hse06_ev": 0.84}, {"from_charge": "0", "to_charge": "+1", "above_valence_edge_in_hse06_ev": 1.0, "below_conduction_edge_in_hse06_ev": 3.18}, {"from_charge": "0", "to_charge": "−1", "above_valence_edge_in_hse06_ev": 4.15, "below_conduction_edge_in_hse06_ev": 0.03}, {"from_charge": "−1", "to_charge": "0", "above_valence_edge_in_hse06_ev": 1.94, "below_conduction_edge_in_hse06_ev": 2.25}, {"from_charge": "−2", "to_charge": "−3", "above_valence_edge_in_hse06_ev": 3.05, "below_conduction_edge_in_hse06_ev": 1.13}, {"from_charge": "−3", "to_charge": "−2", "above_valence_edge_in_hse06_ev": 0.93, "below_conduction_edge_in_hse06_ev": 3.25}], "u_by_charge_in_hse06_ev": {"0": 1.08, "−1": -0.02, "−2": -1.3}, "states_in_hse06": [{"charge": "+1", "unpaired_electrons": 0, "carriers": "on or beside the defect", "lowest_of_the_charges_tried_at_fermi_levels": "below 2.19 eV", "formation_energy_in_hse06_ev": 1.29, "formation_energy_in_r2scan_ev": 1.81, "correction_included_in_hse06_ev": 0.13, "bonds_of_the_added_N": "O at 1.19, Ti at 2.01, Ti at 2.07 Å", "new_bonds_between_anions": ["O16–N109 at 1.19 Å"], "other_minima": [{"uncorrected_energy_over_this_in_hse06_ev": 0.02, "unpaired_electrons": 2}, {"uncorrected_energy_over_this_in_hse06_ev": 0.07, "unpaired_electrons": 2}], "unpaired_electrons_tried_in_either_method": [0, 2], "starts": {"HSE06": 3, "r²SCAN": 16}, "largest_force_ev_per_angstrom": 0.023, "relaxed_positions_of_atoms_that_moved_over_0.15_angstrom": {"O16": [9.02, 2.32, 2.57], "O17": [7.34, 1.59, 5.09], "O25": [5.46, 10.9, 4.32], "O56": [6.43, 1.94, 2.8], "O57": [8.42, 9.98, 4.79], "O69": [9.73, 2.74, 5.55], "Ti87": [0.04, 2.46, 4.18], "Ti91": [7.46, 0.04, 3.75], "N109": [8.81, 12.33, 3.42]}}, {"charge": "0", "unpaired_electrons": 1, "carriers": "on or beside the defect", "lowest_of_the_charges_tried_at_fermi_levels": "above 2.19 eV and below 2.82 eV", "formation_energy_in_hse06_ev": 3.48, "formation_energy_in_r2scan_ev": 3.26, "bonds_of_the_added_N": "O at 1.27, Ti at 1.93, Ti at 1.98 Å", "new_bonds_between_anions": ["O16–N109 at 1.27 Å"], "atoms_with_most_spin": [{"atom": "N109", "spin": 0.52}, {"atom": "O16", "spin": 0.36, "from_the_added_atom_angstrom": 1.3, "bonds": "N at 1.27, Ti at 2.02 Å"}], "unpaired_electrons_tried_in_either_method": [1, 3], "starts": {"HSE06": 2, "r²SCAN": 21}, "largest_force_ev_per_angstrom": 0.032, "relaxed_positions_of_atoms_that_moved_over_0.15_angstrom": {"O16": [9.1, 2.43, 2.55], "O23": [0.4, 4.33, 3.58], "Ti91": [7.6, 0.13, 3.72], "N109": [8.93, 12.23, 3.24]}}, {"charge": "−1", "unpaired_electrons": 0, "carriers": "on or beside the defect", "formation_energy_in_hse06_ev": 6.74, "formation_energy_in_r2scan_ev": 5.49, "correction_included_in_hse06_ev": -0.03, "bonds_of_the_added_N": "O at 1.35, Ti at 1.90, Ti at 1.94 Å", "new_bonds_between_anions": ["O16–N109 at 1.35 Å"], "other_minima": [{"uncorrected_energy_over_this_in_hse06_ev": 0.07, "unpaired_electrons": 0}], "unpaired_electrons_tried_in_either_method": [0, 2], "starts": {"HSE06": 2, "r²SCAN": 29}, "largest_force_ev_per_angstrom": 0.035, "relaxed_positions_of_atoms_that_moved_over_0.15_angstrom": {"O14": [8.02, 3.62, -0.03], "O16": [8.65, 2.23, 1.92], "O17": [7.27, 1.61, 5.27], "O19": [4.88, 2.75, 0.72], "O25": [5.52, 10.93, 4.35], "O26": [4.6, 3.61, 3.78], "O27": [6.29, 4.54, 1.49], "O28": [6.53, 0.95, 0.29], "O32": [7.28, 10.2, 2.37], "O34": [6.11, 7.96, 0.77], "O38": [1.77, 10.94, 2.3], "O56": [6.41, 1.92, 2.9], "O58": [3.43, 1.48, 3.9], "O64": [5.01, 8.81, 2.81], "O69": [9.73, 2.7, 5.55], "Ti79": [5.44, 1.99, 4.49], "Ti80": [6.89, 2.57, 1.25], "Ti86": [4.39, 4.54, 1.0], "Ti91": [7.67, 0.3, 3.82], "Ti95": [3.42, 10.32, 3.02], "Ti107": [5.6, 7.19, 2.49], "Ti108": [6.08, 9.87, 1.17], "N109": [8.8, 12.45, 3.13]}}, {"charge": "−2", "unpaired_electrons": 1, "carriers": "on or beside the defect", "formation_energy_in_hse06_ev": 9.99, "formation_energy_in_r2scan_ev": 8.08, "correction_included_in_hse06_ev": -0.03, "bonds_of_the_added_N": "Ti at 2.01, Ti at 2.06, Ti at 2.09 Å", "atoms_with_most_spin": [{"atom": "N109", "spin": 0.86}], "unpaired_electrons_tried_in_either_method": [1], "starts": {"HSE06": 1, "r²SCAN": 31}, "largest_force_ev_per_angstrom": 0.032, "relaxed_positions_of_atoms_that_moved_over_0.15_angstrom": {"O1": [0.2, 3.2, 7.99], "O2": [9.19, 5.43, 8.74], "O3": [4.57, 0.15, 1.71], "O6": [8.06, 3.27, 7.71], "O12": [5.67, 6.12, 4.16], "O13": [5.79, 3.82, 8.43], "O14": [7.73, 3.63, 0.9], "O16": [8.87, 1.45, -0.15], "O19": [4.81, 2.93, 0.68], "O20": [10.37, -0.39, 0.8], "O24": [9.86, 9.41, 8.85], "O26": [4.66, 3.64, 3.77], "O27": [5.92, 5.31, 1.53], "O28": [6.45, 0.85, 0.28], "O31": [8.84, 0.74, 8.09], "O34": [6.08, 7.94, 0.76], "O35": [7.61, 6.6, 2.52], "O37": [0.43, 1.14, 9.49], "O38": [1.76, 10.91, 2.33], "O40": [2.08, 4.88, 8.16], "O43": [2.62, 7.75, 7.76], "O47": [4.02, 1.68, 8.81], "O50": [2.01, 1.51, 7.14], "O58": [3.48, 1.55, 4.04], "O62": [5.92, 3.5, 5.78], "O64": [4.93, 8.85, 2.66], "O66": [0.43, 3.09, 0.4], "O69": [9.67, 2.69, 5.44], "O70": [4.98, 1.25, 6.24], "O72": [3.87, 6.44, 1.98], "Ti73": [7.02, 5.1, 8.06], "Ti74": [7.73, 5.46, 0.91], "Ti79": [5.51, 2.0, 4.42], "Ti80": [7.63, 1.93, 1.32], "Ti91": [7.63, 0.22, 3.77], "Ti93": [8.01, 3.26, 5.73], "Ti94": [9.31, 2.31, 8.72], "Ti95": [3.4, 10.18, 2.98], "Ti100": [4.67, 1.29, 0.09], "Ti102": [1.45, 3.7, 6.92], "Ti103": [0.62, 8.93, 8.08], "Ti108": [5.88, 9.84, 1.19], "N109": [8.8, 12.47, 2.94]}}, {"charge": "−3", "unpaired_electrons": 0, "lowest_of_the_charges_tried_at_fermi_levels": "above 2.82 eV", "formation_energy_in_hse06_ev": 11.94, "formation_energy_in_r2scan_ev": 9.24, "correction_included_in_hse06_ev": 0.07, "bonds_of_the_added_N": "Ti at 1.86, Ti at 1.97, Ti at 1.99 Å", "unpaired_electrons_tried_in_either_method": [0, 2], "starts": {"HSE06": 1, "r²SCAN": 21}, "largest_force_ev_per_angstrom": 0.022, "relaxed_positions_of_atoms_that_moved_over_0.15_angstrom": {"O1": [0.2, 3.23, 8.0], "O2": [9.2, 5.44, 8.73], "O3": [4.55, 0.14, 1.71], "O6": [8.07, 3.28, 7.7], "O12": [5.65, 6.12, 4.15], "O13": [5.8, 3.82, 8.43], "O14": [7.77, 3.63, 0.96], "O16": [8.86, 1.45, -0.2], "O19": [4.81, 2.93, 0.68], "O20": [10.37, -0.42, 0.74], "O24": [9.87, 9.41, 8.82], "O26": [4.63, 3.63, 3.77], "O27": [5.91, 5.31, 1.53], "O28": [6.46, 0.84, 0.35], "O31": [8.86, 0.73, 8.04], "O34": [6.09, 7.95, 0.77], "O35": [7.61, 6.6, 2.52], "O36": [2.34, 8.66, 2.46], "O37": [0.44, 1.15, 9.48], "O38": [1.73, 10.9, 2.32], "O40": [2.08, 4.9, 8.13], "O43": [2.63, 7.75, 7.76], "O47": [4.04, 1.68, 8.82], "O48": [7.41, 9.69, 9.97], "O50": [2.01, 1.52, 7.15], "O56": [6.46, 1.87, 2.82], "O58": [3.47, 1.53, 4.03], "O62": [5.91, 3.5, 5.78], "O64": [4.9, 8.84, 2.68], "O66": [0.41, 3.08, 0.42], "O68": [7.87, 4.22, 4.1], "O69": [9.68, 2.68, 5.43], "O70": [4.97, 1.24, 6.25], "O72": [3.86, 6.45, 1.97], "Ti73": [7.02, 5.1, 8.05], "Ti74": [7.73, 5.46, 0.92], "Ti78": [2.26, 7.21, 1.32], "Ti79": [5.53, 1.98, 4.41], "Ti80": [7.72, 1.92, 1.39], "Ti87": [-0.15, 2.3, 3.97], "Ti93": [8.05, 3.25, 5.72], "Ti94": [9.31, 2.3, 8.7], "Ti95": [3.37, 10.17, 2.98], "Ti100": [4.7, 1.28, 0.1], "Ti102": [1.45, 3.69, 6.89], "Ti103": [0.63, 8.93, 8.07], "Ti108": [5.88, 9.85, 1.24], "N109": [8.85, 12.43, 2.92]}}]}